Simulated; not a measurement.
{"formula": "La5YN6", "space_group": "C2/m", "property": "Seebeck coefficient against doping and temperature", "of": {"carriers": "holes"}, "method": {"name": "Boltzmann equation at a constant relaxation time, on HSE06's bands with spin–orbit coupling, as our own script fitted them to its levels and r²SCAN's", "program": "The DFT code and BoltzTraP2 26.3.1", "known_error": "In our tests on 16 doped crystals with gaps under 1 eV in r²SCAN, it missed 66 measured coefficients by 20 μV/K in the median, and nine in ten by under 70."}, "notes": ["BoltzTraP2 interpolated the bands from 546 k-points that symmetry leaves distinct, and misses further points near the edges by about 2 meV.", "Each mass is that of one parabolic band with as many holes and the same conductivity or Seebeck coefficient. Those are of the holes alone, and count the undoped crystal's own among them.", "The values without an axis are for grains of all orientations side by side. In so low a symmetry the axes are the conductivity's principal ones, which are found anew at each doping and temperature.", "While one sign of carrier conducts, the coefficient depends on how the relaxation time changes with energy, and not on its length. The second set of values has scattering in proportion to the density of states, which in doped crystals missed measurements by more, nearly always falling short, and sometimes had the wrong sign.", "Doping only moves the Fermi level in the static crystal's bands, which is crude at 10²¹ per cm³. Phonon drag and polarons are left out, and whether the crystal can be so doped or so heated isn't calculated."], "caution": "Some of these results are doubtful; see the notes after them.", "structure": {"cell": {"a": 6.42, "b": 11.121, "c": 6.408, "beta": 109.45}, "sites": [["La", "2a", 0, 0, 0], ["La", "4g", 0, 0.3361, 0], ["La", "4h", 0, 0.1673, 0.5], ["Y", "2d", 0, 0.5, 0.5], ["N", "4i", 0.2609, 0, 0.7464], ["N", "8j", 0.2417, 0.3397, 0.7436]], "relaxed_in": "r²SCAN", "starting_structure": "a calculated one from the Alexandria database"}, "values": {"net_doping_per_cm3": [1e+18, 1e+19, 1e+20, 1e+21], "seebeck_coefficient_microvolt_per_K": {"300 K": [559, 364, 190, 72], "600 K": [664, 486, 294, 133], "900 K": [-102, 460, 357, 178]}, "seebeck_coefficient_with_scattering_by_density_of_states_microvolt_per_K": {"300 K": [461, 268, 106, 18], "600 K": [509, 386, 199, 55], "900 K": [-410, 129, 259, 94]}, "seebeck_coefficient_by_axis_microvolt_per_K": {"best conducting": {"300 K": [559, 364, 192, 80], "600 K": [680, 496, 305, 146], "900 K": [40, 503, 370, 191]}, "second": {"300 K": [564, 369, 193, 72], "600 K": [662, 487, 295, 130], "900 K": [-155, 442, 355, 175]}, "third": {"300 K": [552, 357, 181, 54], "600 K": [633, 463, 271, 103], "900 K": [-242, 382, 326, 146]}}, "conductivity_over_relaxation_time_1e18_per_ohm_m_s": {"300 K": [0.05, 0.49, 4.6, 35], "600 K": [0.039, 0.38, 3.7, 30], "900 K": [0.18, 0.34, 3.0, 26]}, "conductivity_over_relaxation_time_by_axis_1e18_per_ohm_m_s": {"best conducting": {"300 K": [0.069, 0.68, 6.4, 52], "600 K": [0.056, 0.56, 5.4, 47], "900 K": [0.21, 0.5, 4.6, 41]}, "second": {"300 K": [0.042, 0.41, 3.9, 31], "600 K": [0.034, 0.33, 3.2, 27], "900 K": [0.17, 0.29, 2.6, 22]}, "third": {"300 K": [0.038, 0.38, 3.5, 22], "600 K": [0.027, 0.26, 2.5, 18], "900 K": [0.15, 0.21, 1.8, 14]}}, "undoped_seebeck_coefficient_microvolt_per_K": {"600 K": -292, "900 K": -237}, "undoped_seebeck_coefficient_with_scattering_by_density_of_states_microvolt_per_K": {"600 K": -588, "900 K": -432}, "undoped_seebeck_coefficient_by_axis_microvolt_per_K": {"best conducting": {"600 K": -139, "900 K": -118}, "second": {"600 K": -350, "900 K": -278}, "third": {"600 K": -414, "900 K": -341}}, "undoped_conductivity_over_relaxation_time_1e18_per_ohm_m_s": {"600 K": 0.0093, "900 K": 0.2}, "undoped_conductivity_over_relaxation_time_by_axis_1e18_per_ohm_m_s": {"best conducting": {"600 K": 0.01, "900 K": 0.22}, "second": {"600 K": 0.0092, "900 K": 0.2}, "third": {"600 K": 0.0085, "900 K": 0.18}}, "undoped_carriers_of_each_sign_per_cm3": {"600 K": 6.9e+16, "900 K": 1.6e+18}, "fermi_level_below_the_valence_band_top_eV": {"300 K": [-0.1, -0.04, 0.04, 0.16], "600 K": [-0.27, -0.15, -0.02, 0.13], "900 K": [-0.41, -0.29, -0.11, 0.09]}, "conductivity_mass_in_electron_masses": {"300 K": [0.57, 0.57, 0.62, 0.8], "600 K": [0.73, 0.73, 0.76, 0.92], "900 K": [0.93, 0.93, 0.94, 1.1]}, "seebeck_mass_in_electron_masses": {"300 K": [1.7, 1.7, 1.9, 2.5], "600 K": [2.2, 2.2, 2.3, 2.6], "900 K": [2.5, 2.5, 2.5, 2.6]}, "highest_power_factor_over_relaxation_time_1e10_W_per_m_K2_s": {"300 K": 20, "600 K": 54, "900 K": 82}, "doping_at_that_power_factor_per_cm3": {"300 K": 4e+20, "600 K": 9e+20, "900 K": 1e+21}, "seebeck_coefficient_at_that_power_factor_microvolt_per_K": {"300 K": 108, "600 K": 142, "900 K": 178}, "gap_of_these_bands_eV": 0.74}, "ground_state": {"method": "r²SCAN", "program": "dft", "energy_above_hull_meV_per_atom": 36, "magnetic_order": "none"}, "notes_on_the_results": {"notes": ["The bands are r²SCAN's, corrected by a fit to HSE06's own levels at 52 k-points. Near the edges the fit misses a point that is left out of it by about 19 meV, on average.", "The bands have a gap of 0.74 eV, against a gap of 0.22 eV in r²SCAN with spin–orbit coupling. HSE06 places f bands only roughly, so these results would be unreliable if the narrow f bands of La lay near a band edge, which this calculation doesn't tell.", "Within 0.3 eV of their top, the valence bands have maxima at the zone-boundary point k = (0.5, 0.5, −0.5) (2 valleys), at the zone-boundary point k = (0, 1, 0) (one valley), at the zone-boundary point k = (0, 1, 0) (one valley, 0.02 eV lower), at the zone-boundary point k = (0.5, 0.5, −0.5) (2 valleys, 0.08 eV lower) and further off at other points. Here k is in the reciprocal axes of the conventional cell. Near the valence band's top the fit misses one of HSE06's own levels by 38 meV, so a valley there may be only the fit's, and the holes' masses and coefficients may be well off. Valleys with a barrier of under 15 meV between them count as one.", "The undoped crystal's own electrons and holes change the coefficient by 10 μV/K or more up to 10¹⁸ per cm³ at 600 K and up to 10¹⁹ at 900 K, and the second set's often at heavier doping and lower temperature too. Those values, of which some even have their sign reversed, hang on the gap, and on giving electrons and holes the same relaxation time.", "The undoped values hang on the gap, and the coefficient above all on the assumption that electrons and holes have the same relaxation time. At 600 K they hold only for a perfect crystal, since a real one's defects can outnumber so few carriers. At 300 K the gap is too wide for the sums to give them.", "The highest power factor is sought among the dopings of 10¹⁷ to 10²¹ per cm³ that give the coefficient the carriers' own sign, and leave the Fermi level within 0.5 eV of the gap. At 900 K it is still rising at one of those limits.", "The remaining notes are on the crystal's structure and ground state.", "In r²SCAN, a gap as narrow as this crystal's is often half the real one, or less."]}, "run_times": {"this_property": ["r²SCAN+SOC single point with band energies, 9 runs (12 atoms, 100 k-points): from 9 s (bands at 7 k-points) to 2.2 min (bands at 132 k-points) on 16 vCPUs, summing to 8.1 min.", "Gaussian-process model of a hybrid's correction to the bands, 4 runs: 4 to 5 s each on 4 vCPUs (Intel Xeon), summing to 18 s.", "HSE06+SOC single point with band energies, 3 runs (12 atoms, 3×3×3 k-mesh, light settings): from 62 s (bands at 18 k-points) to 2.1 min (bands at 12 k-points) on 16 vCPUs, summing to 4.4 min.", "BoltzTraP2, band interpolation and Boltzmann transport (12 atoms, 12 bands, 546 irreducible k-points): 6 s on 4 vCPUs (Intel Xeon).", "BoltzTraP2, band interpolation and search for valleys (12 atoms, 12 bands, 546 irreducible k-points): 3 s on 4 vCPUs (Intel Xeon).", "Together these used 3.4 vCPU-hours."]}}